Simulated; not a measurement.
{"formula": "Ti3AlC2", "space_group": "P6_3/mmc", "property": "sound speeds, the Debye temperature, and rough estimates of the thermal conductivity", "method": {"name": "Christoffel's equation for sound, starting from the crystal as relaxed in OFR2", "program": "VASP 6.6.1", "run_in": "OFR2", "by_quantity": ["Debye temperature, longitudinal speed of sound, transverse speed of sound: OFR2, from the elastic constants"], "in_general": "The elastic constants, from strained cells in the ground state's own method, give the speeds and the Debye temperature. Cahill's model gives the conductivity of a glass, and Slack's formula a rough one for the crystal, with no scattering calculated and the anharmonicity guessed from Poisson's ratio. In our test on 51 measured crystals, with r²SCAN's elastic constants, Slack's was typically off by a factor of 2.6, either way. The ground state's own program gives the stresses. Our own scripts fit the elastic constants to them, and apply the published formulas."}, "values": {"longitudinal_sound_speed_of_a_polycrystal_in_km/s": 9.01, "shear_sound_speed_of_a_polycrystal_in_km/s": 5.62, "Debye_mean_of_the_sound_speeds_in_km/s": 6.19, "highest_sound_speed_in_any_direction_in_km/s": 9.33, "lowest_sound_speed_in_any_direction_in_km/s": 5.45, "acoustic_impedance_of_a_polycrystal_in_MRayl": 38.6, "Debye_temperature_from_the_elastic_constants_in_K": 792, "least_lattice_thermal_conductivity_at_300_K_by_Cahill's_model_in_W/(m_K)": 1.48, "lattice_thermal_conductivity_at_300_K_by_Slack's_formula_in_W/(m_K)": null}, "structure": {"cell": {"a": 3.062, "c": 18.557}, "sites": [["Ti", "2a", 0, 0, 0], ["Ti", "4f", "1/3", "2/3", 0.1275], ["Al", "2b", 0, 0, 0.25], ["C", "4f", "1/3", "2/3", 0.5695]], "relaxed_in": "OFR2", "starting_structure": "a calculated one from the Materials Project"}, "notes_on_the_results": {"notes": ["Sound, from the elastic constants by VASP's OFR2: in a polycrystal 9.01 km/s lengthwise and 5.62 in shear, from a bulk modulus of 168 GPa, a shear modulus of 135 GPa and a density of 4.29 g/cm³. Its acoustic impedance is 38.6 MRayl.", "The three waves' speeds in km/s are 9.33, 5.85 and 5.45 along a; 8.54, 5.45 and 5.45 along c. Over all directions they range from 5.45 to 9.33.", "Debye temperature: 792 K, from a mean speed of 6.19 km/s, which is over the single crystal's directions and weights the slowest waves most.", "Cahill's model gives 1.48 W/(m K) at 300 K for the conductivity that its lattice would have as a glass, which is roughly the least that it could have.", "In OFR2 it is a metal, whose electrons carry and scatter heat, so Slack's estimate is left out."]}, "run_times": {"this_calculation": ["The learned potential PET-OMat, finite-difference Hessian to precondition DFT's relaxation, 4 runs (12 atoms): 11 to 12 s each on 4 vCPUs (AMD EPYC), summing to 47 s.", "VASP, OFR2 relaxation in a fixed cell for the elastic constants, 2 runs (12 atoms, 1,444 k-points): 21 min (3 steps) and 28 min (4 steps) on 16 vCPUs (AMD EPYC).", "VASP, OFR2 relaxation in a fixed cell for the elastic constants, 2 runs (12 atoms, 1,444 k-points, 3 steps): 36 to 40 min each on 32 vCPUs (AMD EPYC).", "Together these used 54 vCPU-hours."]}}